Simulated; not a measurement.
{"formula": "C17H16O2", "space_group": "P-1", "property": "electric field gradients and quadrupole couplings", "method": {"name": "r²SCAN+rVV10", "program": "dft", "known_error": "In our tests on 74 crystals, 83 quadrupole couplings of various elements lay typically 10% from the measured ones, and within 25% four times in five, though small ones can be far off."}, "notes": ["The gradients are for atoms at rest. Vzz is the tensor's principal value of largest size. A coupling is the size of eQVzz/h, for the isotope's tabulated quadrupole moment Q (Stone, IAEA, INDC(NDS)-0833, 2021). A site's number counts its element's sites in the structure's order.", "Our tests had no ²H. Where water or a CH₃, NH₃ or NH₄ group turns, a measured coupling is an average, and can be far smaller.", "The remaining notes are on the crystal's structure and ground state.", "In a crystal of molecules, the gap in r²SCAN+rVV10 was typically 35 to 45% narrower than by G₀W₀ in our tests."], "caution": "Some of these results are doubtful; see the notes after them.", "values": {"sites": {"C1": {"Vzz_1e21_V_per_m2": 2.28, "asymmetry": 0.37}, "C2": {"Vzz_1e21_V_per_m2": 3.38, "asymmetry": 0.2}, "C3": {"Vzz_1e21_V_per_m2": 2.64, "asymmetry": 0.19}, "C4": {"Vzz_1e21_V_per_m2": 2.9, "asymmetry": 0.07}, "C5": {"Vzz_1e21_V_per_m2": 2.7, "asymmetry": 0.45}, "C6": {"Vzz_1e21_V_per_m2": 3.08, "asymmetry": 0.11}, "C7": {"Vzz_1e21_V_per_m2": 0.67, "asymmetry": 0.62}, "C8": {"Vzz_1e21_V_per_m2": 2.84, "asymmetry": 0.19}, "C9": {"Vzz_1e21_V_per_m2": 0.66, "asymmetry": 0.92}, "C10": {"Vzz_1e21_V_per_m2": 1.84, "asymmetry": 0.31}, "C11": {"Vzz_1e21_V_per_m2": 0.63, "asymmetry": 0.51}, "C12": {"Vzz_1e21_V_per_m2": 3.02, "asymmetry": 0.1}, "C13": {"Vzz_1e21_V_per_m2": 4.51, "asymmetry": 0.2}, "C14": {"Vzz_1e21_V_per_m2": 2.75, "asymmetry": 0.22}, "C15": {"Vzz_1e21_V_per_m2": 1.46, "asymmetry": 0.25}, "C16": {"Vzz_1e21_V_per_m2": -3.65, "asymmetry": 0.13}, "C17": {"Vzz_1e21_V_per_m2": 4.86, "asymmetry": 0.18}, "H1": {"Vzz_1e21_V_per_m2": 2.89, "asymmetry": 0.05, "isotope": "2H", "quadrupole_coupling_size_MHz": 0.2, "highest_NQR_line_MHz": 0.153}, "H2": {"Vzz_1e21_V_per_m2": 2.68, "asymmetry": 0.04, "isotope": "2H", "quadrupole_coupling_size_MHz": 0.185, "highest_NQR_line_MHz": 0.14}, "H3": {"Vzz_1e21_V_per_m2": 2.8, "asymmetry": 0.04, "isotope": "2H", "quadrupole_coupling_size_MHz": 0.193, "highest_NQR_line_MHz": 0.147}, "H4": {"Vzz_1e21_V_per_m2": 2.77, "asymmetry": 0.06, "isotope": "2H", "quadrupole_coupling_size_MHz": 0.191, "highest_NQR_line_MHz": 0.146}, "H5": {"Vzz_1e21_V_per_m2": 2.88, "asymmetry": 0.07, "isotope": "2H", "quadrupole_coupling_size_MHz": 0.199, "highest_NQR_line_MHz": 0.153}, "H6": {"Vzz_1e21_V_per_m2": 2.88, "asymmetry": 0.05, "isotope": "2H", "quadrupole_coupling_size_MHz": 0.199, "highest_NQR_line_MHz": 0.152}, "H7": {"Vzz_1e21_V_per_m2": 2.76, "asymmetry": 0.04, "isotope": "2H", "quadrupole_coupling_size_MHz": 0.191, "highest_NQR_line_MHz": 0.145}, "H8": {"Vzz_1e21_V_per_m2": 2.8, "asymmetry": 0.02, "isotope": "2H", "quadrupole_coupling_size_MHz": 0.194, "highest_NQR_line_MHz": 0.146}, "H9": {"Vzz_1e21_V_per_m2": 2.89, "asymmetry": 0.06, "isotope": "2H", "quadrupole_coupling_size_MHz": 0.2, "highest_NQR_line_MHz": 0.153}, "H10": {"Vzz_1e21_V_per_m2": 2.87, "asymmetry": 0.08, "isotope": "2H", "quadrupole_coupling_size_MHz": 0.198, "highest_NQR_line_MHz": 0.152}, "H11": {"Vzz_1e21_V_per_m2": 2.82, "asymmetry": 0.04, "isotope": "2H", "quadrupole_coupling_size_MHz": 0.195, "highest_NQR_line_MHz": 0.148}, "H12": {"Vzz_1e21_V_per_m2": 2.74, "asymmetry": 0.03, "isotope": "2H", "quadrupole_coupling_size_MHz": 0.189, "highest_NQR_line_MHz": 0.143}, "H13": {"Vzz_1e21_V_per_m2": 2.85, "asymmetry": 0.07, "isotope": "2H", "quadrupole_coupling_size_MHz": 0.197, "highest_NQR_line_MHz": 0.151}, "H14": {"Vzz_1e21_V_per_m2": 2.75, "asymmetry": 0.03, "isotope": "2H", "quadrupole_coupling_size_MHz": 0.19, "highest_NQR_line_MHz": 0.144}, "H15": {"Vzz_1e21_V_per_m2": 2.52, "asymmetry": 0.08, "isotope": "2H", "quadrupole_coupling_size_MHz": 0.174, "highest_NQR_line_MHz": 0.134}, "H16": {"Vzz_1e21_V_per_m2": 2.91, "asymmetry": 0.07, "isotope": "2H", "quadrupole_coupling_size_MHz": 0.201, "highest_NQR_line_MHz": 0.154}, "O1": {"Vzz_1e21_V_per_m2": -17.2, "asymmetry": 0.2, "Vzz_axis": "at 90° to its shortest bond (to C)", "isotope": "17O", "quadrupole_coupling_size_MHz": 10.6, "highest_NQR_line_MHz": 3.17}, "O2": {"Vzz_1e21_V_per_m2": 16.6, "asymmetry": 0.81, "Vzz_axis": "at 31° to its shortest bond (to C)", "isotope": "17O", "quadrupole_coupling_size_MHz": 10.3, "highest_NQR_line_MHz": 2.81}}}, "structure": {"cell": {"a": 4.906, "b": 10.636, "c": 12.216, "alpha": 91.91, "beta": 89.73, "gamma": 81.12}, "sites": [["C", "2i", 0.0197, 0.1423, 0.1634], ["C", "2i", 0.0091, 0.8372, 0.7217], ["C", "2i", 0.0072, 0.7352, 0.251], ["C", "2i", 0.0572, 0.4271, 0.6234], ["C", "2i", 0.0869, 0.6132, 0.2895], ["C", "2i", 0.1662, 0.7859, 0.9031], ["C", "2i", 0.1815, 0.084, 0.3534], ["C", "2i", 0.2143, 0.1843, 0.7012], ["C", "2i", 0.2049, 0.473, 0.1245], ["C", "2i", 0.2131, 0.7431, 0.6787], ["C", "2i", 0.2468, 0.0454, 0.1154], ["C", "2i", 0.2772, 0.3461, 0.5745], ["C", "2i", 0.3127, 0.5259, 0.2301], ["C", "2i", 0.3567, 0.2248, 0.6134], ["C", "2i", 0.3756, 0.6919, 0.861], ["C", "2i", 0.3937, 0.6685, 0.7472], ["C", "2i", 0.4173, 0.3758, 0.0671], ["H", "2i", -0.0016, 0.5225, 0.5946], ["H", "2i", 0.0269, 0.4264, 0.1436], ["H", "2i", 0.1217, 0.1043, 0.4389], ["H", "2i", 0.1316, 0.5501, 0.0703], ["H", "2i", 0.1201, 0.7656, 0.1826], ["H", "2i", 0.1539, 0.8008, 0.9914], ["H", "2i", 0.1833, -0.0174, 0.3347], ["H", "2i", 0.236, 0.9495, 0.143], ["H", "2i", 0.2759, 0.0899, 0.7325], ["H", "2i", 0.2299, 0.7247, 0.5908], ["H", "2i", 0.2397, 0.0434, 0.0261], ["H", "2i", 0.3938, 0.1021, 0.343], ["H", "2i", 0.3868, 0.3791, 0.5065], ["H", "2i", 0.4494, 0.0672, 0.1395], ["H", "2i", 0.4851, 0.5765, 0.2114], ["H", "2i", 0.5295, 0.1623, 0.5756], ["O", "2i", 0.409, 0.3513, 0.9686], ["O", "2i", 0.4178, 0.4231, 0.3006]], "relaxed_in": "r²SCAN+rVV10", "starting_structure": "a measured one from the Crystallography Open Database"}, "ground_state": {"method": "r²SCAN+rVV10", "program": "dft", "energy_above_hull_meV_per_atom": 159, "magnetic_order": "none"}, "notes_on_the_results": {"notes": ["By Löwdin's projections, O1's p orbital along the axis of Vzz holds 1.85 electrons, and the two across it 1.45 each on average; O2's p orbital along the axis of Vzz holds 1.26 electrons, and the two across it 1.72 each on average. These counts move charge from anions to cations, so they compare only between sites with like neighbours, and to about 0.03 electron. In our tests such counts followed large changes of a gradient, but not always those of about 10%.", "Where the asymmetry is near 1, Vzz's sign and axis say little.", "The remaining notes are on the crystal's structure and ground state.", "Its volume ends 8% smaller than in the measured structure from which it began. The calculation leaves out thermal and zero-point expansion."]}, "run_times": {"this_property": ["r²SCAN+rVV10 single point with electric field gradients (70 atoms, 72 k-points): 59 s on 16 vCPUs (Intel Xeon).", "r²SCAN+rVV10 single point (70 atoms, 72 k-points): 63 s on 16 vCPUs (Intel Xeon).", "Together these used 33 vCPU-minutes."]}}